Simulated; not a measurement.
{"conductor": "W (bcc)", "boundary": "Σ67 (776)[1-10] symmetric tilt boundary", "disorientation_deg": 60.5, "series": ["The resistance of grain boundaries in W (bcc): symmetric tilt about [1-10]", "The resistance of the Σ67 (776)[1-10] symmetric tilt boundary in cubic conductors"], "method": "Landauer transmission at zero bias between two semi-infinite perfect crystals, from plane-wave PAW DFT in our DFT code, in r²SCAN, PBEsol, LAK (the meta-GGA of Lebeda, Aschebrock and Kümmel) and PBEsol+SOC (with spin–orbit coupling), all on one structure. The junction's potential comes from a slab of 178 atoms, with about 15 Å or more of each crystal, k-points that span 38 Å or more, a Gaussian smearing of 0.1 eV and no search for lower electronic states. Each crystal's potential comes from a bulk run of its own. The plane waves fade out smoothly around 330 eV in r²SCAN, 330 eV in PBEsol, 570 eV in LAK and 330 eV in PBEsol+SOC. The conductance per area, G, is averaged over the electrons' energies at 300 K, with the atoms at rest, and is summed over 662 inequivalent k-points in r²SCAN, which the program refined. With G₁ and G₂ the perfect crystals' ballistic conductances, the specific resistance is 1/G − (1/G₁ + 1/G₂)/2, a formula that takes the arriving electrons' directions to be randomised. 1 fΩ m² is 10⁻¹⁵ Ω m². In r²SCAN, PBEsol, LAK and PBEsol+SOC we left out the program's second self-consistent run, at 300 K and on refined k-points.", "structure_found_by": "The clean boundary is flat, ordered and at 0 K. 1,716 trials on interatomic potentials, ranked by the learned potential PET-MAD, proposed its forms. r²SCAN relaxed the best in a periodic bicrystal, whose boundaries are about 13 Å apart, and this is the lowest that ended soundly, or the simplest that ties with it. It was then set between two perfect crystals at r²SCAN's lattice, which were held at the offset of that bicrystal's grains, and r²SCAN relaxed the 19 Å between them again, in a slab with about 7 Å or more of each.", "tests": "On 15 ordered grain boundaries in 11 conductors, 25 Å of each crystal in the slab changed the resistance by at most 0.5%. Relaxing a region about 10 Å thicker around each of those boundaries changed its resistance by at most 2%. As a second code, SIESTA with TBtrans repeated 200 of our smaller ordered boundaries in PBEsol, on the same structures and by the same formula. Of those, 95 had a guest, and 183 were drawn at random. It gave no result on 2 more. Our DFT code's whole resistance differed from SIESTA's by a median 1.3%, and by at most 20%.", "lab_check": "This method missed its lab check. As a share of what measured polycrystals show for each boundary crossed, which is itself uncertain by up to twofold, the median resistance of clean coincidence boundaries was about 90% in Al, 20% in Cu and 20% in Ni. Against less certain measurements it was about 50% in Au and 80% in Mo. Aluminium's coherent twin resisted 9 times as much as in its one measurement, in each of two programs. Earlier studies by this method missed too, as real boundaries in bulk metals resisted more than the calculated ones.", "doubts": ["Some of these results are doubtful; see the notes after them."], "results": {"r²SCAN": {"specific_resistance_fOhm_m2": 1.46, "conductance_per_fOhm_m2": 0.3783, "perfect_crystal's_ballistic_conductance_per_fOhm_m2": 0.844, "percent_of_channels_reflected": 55.2, "program's_estimate_of_the_k_sum's_error_in_the_conductance_percent": 0.7}, "PBEsol": {"specific_resistance_fOhm_m2": 1.32, "conductance_per_fOhm_m2": 0.4176, "perfect_crystal's_ballistic_conductance_per_fOhm_m2": 0.93, "percent_of_channels_reflected": 55.1, "program's_estimate_of_the_k_sum's_error_in_the_conductance_percent": 0.7}, "LAK": {"specific_resistance_fOhm_m2": 1.73, "conductance_per_fOhm_m2": 0.3236, "perfect_crystal's_ballistic_conductance_per_fOhm_m2": 0.737, "percent_of_channels_reflected": 56.1, "program's_estimate_of_the_k_sum's_error_in_the_conductance_percent": 0.7}, "PBEsol+SOC": {"specific_resistance_fOhm_m2": 1.53, "conductance_per_fOhm_m2": 0.3586, "perfect_crystal's_ballistic_conductance_per_fOhm_m2": 0.792, "percent_of_channels_reflected": 54.7, "program's_estimate_of_the_k_sum's_error_in_the_conductance_percent": 0.8}}, "range_across_methods_as_percent_of_their_mean": 27.4, "resistivity_that_one_such_boundary_across_a_line_every_10_nm_would_add_uOhm_cm": {"r²SCAN": 14.6, "PBEsol": 13.2, "LAK": 17.3, "PBEsol+SOC": 15.3}, "copper_calculated_likewise": {"boundary": "Σ5 (210)[001] symmetric tilt boundary", "specific_resistance_fOhm_m2": {"r²SCAN": 0.142, "PBEsol": 0.14, "LAK": 0.146}, "this_boundary's_over_that": {"r²SCAN": 10, "PBEsol": 9.4, "LAK": 12}}, "the_boundary": {"about": "In r²SCAN, for the clean boundary in the periodic bicrystal. A bond joins atoms within 3.83 Å. An atom is disturbed if its neighbours lie, as a root mean square, over a tenth of the shortest bond from their places in either grain.", "lattice_constants_A": [3.169, 3.169, 3.169], "energy_J_m2": 2.722, "excess_volume_A3_per_A2": 0.33, "repeat's_area_A2": 58.1, "the_boundary's_plane_is": "no mirror or glide plane", "disturbed_atoms_per_nm2": 27.5, "net_bonds_missing_per_nm2": 17.2, "shortest_distances_A": {"bicrystal": {"W–W": 2.43}, "bulk": {"W–W": 2.74}}}, "its_electrons": {"method": "r²SCAN", "percent_reflected_at_0.15_eV_below_the_Fermi_level_at_it_and_0.15_eV_above": [53, 55, 59], "least_and_most_Bader_charge_e": {"between_the_crystals": {"W": [-0.23, 0.2]}, "in_the_lower_crystal": {"W": 0.01}}}, "structure": {"repeat_in_the_plane_A": [[4.4816, 0.0, 0.0], [0.0, 12.9696, 0.0]], "lower_crystal": {"fills_the_heights_below_A": 3.452, "vectors_A": [[-4.4816, 0.0, 0.0], [0.0, -12.9696, 0.0], [2.2408, 3.8715, 0.2738]], "atoms_A": [["W", 2.179, 7.791, 6.327]]}, "atoms_between_A": [["W", 2.179, 7.981, 3.591], ["W", 4.419, 11.856, 3.858], ["W", 2.178, 2.76, 4.136], ["W", 4.419, 6.63, 4.418], ["W", 2.178, 10.499, 4.683], ["W", 4.419, 1.405, 4.953], ["W", 2.179, 5.277, 5.231], ["W", 4.419, 9.147, 5.501], ["W", 2.178, 0.048, 5.758], ["W", 4.419, 3.922, 6.051], ["W", 2.179, 7.793, 6.333], ["W", 4.419, 11.66, 6.6], ["W", 2.178, 2.572, 6.868], ["W", 4.42, 6.435, 7.138], ["W", 2.178, 10.301, 7.423], ["W", 4.419, 1.217, 7.69], ["W", 2.18, 5.09, 7.987], ["W", 4.421, 8.947, 8.249], ["W", 2.178, 12.826, 8.47], ["W", 4.422, 3.718, 8.805], ["W", 2.18, 7.611, 9.077], ["W", 4.415, 11.462, 9.345], ["W", 2.182, 2.378, 9.61], ["W", 4.423, 6.245, 9.861], ["W", 2.181, 10.105, 10.174], ["W", 4.416, 1.027, 10.446], ["W", 2.181, 4.879, 10.72], ["W", 4.422, 8.781, 10.954], ["W", 2.169, 12.622, 11.034], ["W", 4.434, 3.484, 11.583], ["W", 2.189, 7.514, 11.936], ["W", -0.005, 11.239, 12.267], ["W", 2.203, 2.202, 12.282], ["W", 4.422, 6.039, 12.388], ["W", 2.3, 12.524, 13.466], ["W", 0.038, 8.687, 13.572], ["W", 2.246, 4.755, 13.587], ["W", 0.052, 1.03, 13.918], ["W", 2.288, 9.969, 14.271], ["W", 0.072, 6.138, 14.82], ["W", 2.301, 2.296, 14.9], ["W", 0.06, 11.364, 15.134], ["W", 2.306, 7.512, 15.407], ["W", 0.06, 3.62, 15.68], ["W", 2.299, 12.73, 15.993], ["W", 0.059, 8.863, 16.244], ["W", 2.308, 4.977, 16.509], ["W", 0.061, 1.126, 16.777], ["W", 2.3, 10.202, 17.048], ["W", 0.063, 6.341, 17.384], ["W", 2.302, 2.462, 17.604], ["W", 0.061, 11.574, 17.866], ["W", 2.303, 7.702, 18.163], ["W", 0.063, 3.816, 18.431], ["W", 2.303, 12.92, 18.715], ["W", 0.063, 9.056, 18.986], ["W", 2.304, 5.176, 19.254], ["W", 0.062, 1.308, 19.521], ["W", 2.303, 10.406, 19.803], ["W", 0.063, 6.533, 20.096], ["W", 2.303, 2.662, 20.353], ["W", 0.062, 11.762, 20.623], ["W", 2.303, 7.89, 20.9], ["W", 0.062, 4.014, 21.171], ["W", 2.303, 0.145, 21.436], ["W", 0.062, 9.245, 21.718], ["W", 2.303, 5.371, 21.996], ["W", 0.062, 1.496, 22.263]], "upper_crystal": {"fills_the_heights_above_A": 22.402, "vectors_A": [[4.4816, 0.0, 0.0], [0.0, 12.9696, 0.0], [-2.2408, -3.8715, 0.2738]], "atoms_A": [["W", 2.303, 5.178, 19.254]]}}, "notes_on_the_results": {"doubts": ["In the transmission's longer slab r²SCAN leaves a force of 0.13 eV/Å on a relaxed atom."]}, "run_times": ["r²SCAN relaxation between two leads, in our DFT code (120 atoms): 17 s on one H100.", "r²SCAN transmission in our DFT code (178 atoms): 350 s on one H100.", "PBEsol transmission in our DFT code (178 atoms): 355 s on one H100.", "LAK transmission in our DFT code (178 atoms): 9,726 s on 32 vCPUs (AMD EPYC 9755).", "PBEsol+SOC transmission in our DFT code (178 atoms): 1,618 s on one H100."]}